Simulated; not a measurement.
{"formula": "BaScMg2", "space_group": "P4/mmm", "property": "orbital make-up of the electronic states", "method": {"name": "r²SCAN, with Löwdin's projections of the states", "program": "our DFT code", "known_error": "In our tests on 61 crystals, our DFT code and VASP agreed within 0.05 eV on a centre and 1 point on a share nine times in ten, but another choice of orbitals often changes a share by 10 to 60% of itself, and typically moves a centre by 0.1 eV, or by 0.3 for an early metal's d and 0.7 for a metal's p."}, "notes": ["Our DFT code projects the states on free atoms' orbitals, made orthogonal by Löwdin's method, and our own script averages over energy, so counts and shares are approximate.", "A shell's centre is the mean energy of the middle 80% of its filled states, over all its element's atoms, and its marks are the means around their 10% and 90% points. Its count includes its share of the bonds, so a formally empty shell has one too.", "Energies are from the Fermi level, and states are counted down to −17 eV. A shell may have gaps between its marks, so its centre is a mean and needn't be a level. Weight in a distant band can pull a mark far out, and the centre too.", "Densities of states are of both spins, and are converged to about 5%, except beside narrow peaks and in dips. Those at the Fermi level are averaged over about 0.1 eV, so beside a steep edge they take in its tail.", "The rest of the states lies in shells that aren't named, such as most elements' outer s, or in no orbital, as between the atoms. Most metals' empty p shells aren't projected on, so their neighbours' counts and shares take in part of that weight.", "The empty d shell of Ba is projected on for the shares, and not for the counts.", "The d shells of Ba and Sc are wide enough to take in part of the neighbours' states, so their weight in the filled states and at the Fermi level can be too high.", "These states are calculated without spin–orbit coupling, which would split Ba 5p."], "caution": "The crystal's structure or ground state is in some doubt; see the notes after the results.", "values": {"filled_shells": {"Ba 5p": {"electrons_per_atom": 6.0, "centre_eV": -14.17, "lower_mark_eV": -14.7, "upper_mark_eV": -13.8}, "Sc 3d": {"electrons_per_atom": 2.1, "centre_eV": -0.86, "lower_mark_eV": -2.4, "upper_mark_eV": -0.2}}, "states_at_the_fermi_level_per_eV_per_atom": 0.84, "mean_states_per_eV_per_atom_in_ranges_from_the_fermi_level": {"−1.5 to 0 eV": 0.76, "−0.3 to 0 eV": 0.85, "0 to 0.3 eV": 0.89, "0 to 1.5 eV": 1.09}, "shares_at_the_fermi_level_percent": {"Sc 3d": 36, "Ba 5d": 31, "the rest": 32}, "states_at_the_fermi_level_per_eV_per_atom_of_its_element": {"Ba 5d": 1.05, "Sc 3d": 1.22}}, "structure": {"cell": {"a": 3.789, "c": 8.598}, "sites": [["Ba", "1a", 0, 0, 0], ["Sc", "1b", 0, 0, 0.5], ["Mg", "2h", 0.5, 0.5, 0.3081]], "relaxed_in": "r²SCAN", "starting_structure": "a calculated one from the Alexandria database"}, "ground_state": {"method": "r²SCAN", "program": "our DFT code", "energy_above_hull_meV_per_atom": 92, "magnetic_order": "ferromagnetic", "kind_of_order_is_decided_in_this_method": false}, "notes_on_the_results": {"notes": ["Within 1.5 eV of the Fermi level the density of states, per eV and atom and averaged over about 0.1 eV, is highest (1.57) at +1.30 eV. Within 1.5 eV of the Fermi level it is lowest (0.36) at −1.30 eV.", "The remaining notes are on the crystal's structure and ground state.", "The magnetic order is undecided, since the lowest states are too close to rank with confidence. DFT often gives a metal weak moments that the real one lacks, so this one's may not be real."]}, "run_times": {"this_property": ["Our DFT code, r²SCAN single point with density of states, 2 runs (4 atoms, 324 k-points, 2,312-point k-mesh for the density of states, spin-polarised): 36 to 92 s each on 4 vCPUs.", "Our DFT code, r²SCAN single point with density of states, 2 runs (4 atoms, 1,372 k-points, 2,312-point k-mesh for the density of states, spin-polarised): 16 to 19 s each on 16 vCPUs (AMD EPYC).", "Together these used 18 vCPU-minutes.", "Of these, the runs added for the analysis of the shells (methods run: r²SCAN) used 11 vCPU-minutes.", "Of these, the runs added for the analysis of the Fermi level (methods run: r²SCAN) used 6.7 vCPU-minutes.", "A calculation may also rest on runs that weren't added for it."]}}